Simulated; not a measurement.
{"formula": "Sr7H12Cl2", "space_group": "P-6", "property": "orbital make-up of the electronic states", "method": {"name": "r²SCAN, with Löwdin's projections of the states", "program": "our DFT code", "known_error": "In our tests on 61 crystals, our DFT code and VASP agreed within 0.05 eV on a centre and 1 point on a share nine times in ten, but another choice of orbitals often changes a share by 10 to 60% of itself, and typically moves a centre by 0.1 eV, or by 0.3 for an early metal's d and 0.7 for a metal's p."}, "notes": ["Our DFT code projects the states on free atoms' orbitals, made orthogonal by Löwdin's method, and our own script averages over energy, so counts and shares are approximate.", "A shell's centre is the mean energy of the middle 80% of its filled states, over all its element's atoms, and its marks are the means around their 10% and 90% points. Its count includes its share of the bonds, so a formally empty shell has one too.", "Energies are from the valence-band top, and states are counted down to −12 eV, or −17 for Cl 3p. A shell may have gaps between its marks, so its centre is a mean and needn't be a level. Weight in a distant band can pull a mark far out, and the centre too.", "The shares of the highest filled and the lowest empty state are means over any states that are degenerate with them. Those within 0.3 eV can differ, since a flatter band nearby can outweigh that state.", "The rest of the states lies in shells that aren't named, such as most elements' outer s, or in no orbital, as between the atoms. Most metals' empty p shells aren't projected on, so their neighbours' counts and shares take in part of that weight.", "The empty d shell of Sr is projected on for the shares, and not for the counts.", "The d shell of Sr is wide enough to take in part of the neighbours' states, so its weight in the filled states can be too high.", "The remaining notes are on the crystal's structure and ground state.", "The gap in r²SCAN is typically 20 to 30% too narrow, by our tests."], "values": {"filled_shells": {"H 1s": {"electrons_per_atom": 1.6, "centre_eV": -0.87, "lower_mark_eV": -2.0, "upper_mark_eV": -0.3}, "Cl 3p": {"electrons_per_atom": 5.8, "centre_eV": -3.23, "lower_mark_eV": -3.7, "upper_mark_eV": -2.1}}, "shares_within_0.3_eV_of_the_valence_band_top_percent": {"H 1s": 65, "Sr 4d": 30, "Cl 3p": 2, "the rest": 2}, "shares_within_0.3_eV_of_the_conduction_band_bottom_percent": {"Sr 4d": 84, "H 1s": 3, "Cl 3p": 1, "the rest": 13}, "shares_of_the_highest_filled_state_percent": {"H 1s": 67, "Sr 4d": 27, "Cl 3p": 3, "the rest": 3}, "shares_of_the_lowest_empty_state_percent": {"Sr 4d": 76, "H 1s": 2, "the rest": 22}}, "structure": {"cell": {"a": 9.962, "c": 3.933}, "sites": [["Sr", "1a", 0, 0, 0], ["Sr", "3j", 0.4123, 0.1077, 0], ["Sr", "3k", 0.1172, 0.7174, 0.5], ["H", "3j", 0.1188, 0.2766, 0], ["H", "3j", 0.4248, 0.3652, 0], ["H", "3k", 0.0489, 0.4396, 0.5], ["H", "3k", 0.2161, 0.113, 0.5], ["Cl", "1c", "1/3", "2/3", 0], ["Cl", "1f", "2/3", "1/3", 0.5]], "relaxed_in": "r²SCAN", "starting_structure": "a calculated one from the Materials Project"}, "ground_state": {"method": "r²SCAN", "program": "our DFT code", "energy_above_hull_meV_per_atom": 0, "magnetic_order": "none"}, "run_times": {"this_property": ["Our DFT code, r²SCAN single point with density of states, 2 runs (21 atoms, 63 k-points, 686-point k-mesh for the density of states): 27 to 31 s each on 16 vCPUs (AMD EPYC).", "Of these, the runs added for the analysis of the shells (methods run: r²SCAN) used 7.2 vCPU-minutes.", "Of these, the runs added for the analysis of the band edges (methods run: r²SCAN) used 8.3 vCPU-minutes.", "A calculation may also rest on runs that weren't added for it."]}}